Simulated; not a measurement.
{"formula": "Hf7SiO16", "space_group": "P1", "property": "orbital make-up of the electronic states", "method": {"name": "r²SCAN, with Löwdin's projections of the states", "program": "our DFT code", "known_error": "In our tests on 61 crystals, our DFT code and VASP agreed within 0.05 eV on a centre and 1 point on a share nine times in ten, but another choice of orbitals often changes a share by 10 to 60% of itself, and typically moves a centre by 0.1 eV, or by 0.3 for an early metal's d and 0.7 for a metal's p."}, "notes": ["Our DFT code projects the states on free atoms' orbitals, made orthogonal by Löwdin's method, and our own script averages over energy, so counts and shares are approximate.", "A shell's centre is the mean energy of the middle 80% of its filled states, over all its element's atoms, and its marks are the means around their 10% and 90% points. Its count includes its share of the bonds, so a formally empty shell has one too.", "What a shell has below the lowest energy that is counted, as in the 2s bands of N, O and F, is left out, so its count can be short.", "Energies are from the valence-band top, and states are counted down to −12 eV. A shell may have gaps between its marks, so its centre is a mean and needn't be a level. Weight in a distant band can pull a mark far out, and the centre too.", "The shares of the highest filled and the lowest empty state are means over any states that are degenerate with them. Those within 0.3 eV can differ, since a flatter band nearby can outweigh that state.", "The rest of the states lies in shells that aren't named, such as most elements' outer s, or in no orbital, as between the atoms. Most metals' empty p shells aren't projected on, so their neighbours' counts and shares take in part of that weight.", "These states are calculated without spin–orbit coupling, which would split Hf 5d.", "The remaining notes are on the crystal's structure and ground state.", "The gap in r²SCAN is typically 20 to 30% too narrow, by our tests."], "values": {"filled_shells": {"Hf 5d": {"electrons_per_atom": 1.7, "centre_eV": -3.39, "lower_mark_eV": -5.0, "upper_mark_eV": -1.3}, "Si 3p": {"electrons_per_atom": 0.9, "centre_eV": -4.5, "lower_mark_eV": -5.3, "upper_mark_eV": -2.4}, "O 2p": {"electrons_per_atom": 5.0, "centre_eV": -2.43, "lower_mark_eV": -4.7, "upper_mark_eV": -0.6}}, "shares_within_0.3_eV_of_the_valence_band_top_percent": {"O 2p": 95, "Hf 5d": 3, "the rest": 2}, "shares_within_0.3_eV_of_the_conduction_band_bottom_percent": {"Hf 5d": 82, "O 2p": 11, "Si 3p": 1, "the rest": 7}, "shares_of_the_highest_filled_state_percent": {"O 2p": 96, "Hf 5d": 2, "the rest": 2}, "shares_of_the_lowest_empty_state_percent": {"Hf 5d": 78, "O 2p": 10, "Si 3p": 1, "the rest": 11}}, "structure": {"cell": {"a": 7.308, "b": 7.363, "c": 10.115, "alpha": 84.46, "beta": 84.44, "gamma": 86.27}, "sites": [["Hf", "1a", 0, 0, 0], ["Hf", "1a", 0.001, 0.0224, 0.4892], ["Hf", "1a", 0.1693, 0.2613, 0.2176], ["Hf", "1a", 0.1904, 0.2367, 0.7384], ["Hf", "1a", 0.2032, 0.7298, 0.2293], ["Hf", "1a", 0.228, 0.7095, 0.7061], ["Hf", "1a", 0.4604, 0.0563, 0.499], ["Hf", "1a", 0.4912, 0.4981, 0.9871], ["Hf", "1a", 0.6586, 0.78, 0.2157], ["Hf", "1a", 0.6766, 0.7621, 0.7271], ["Hf", "1a", 0.7004, 0.2385, 0.2254], ["Hf", "1a", 0.7165, 0.2256, 0.7226], ["Hf", "1a", 0.9458, 0.5385, 0.4892], ["Hf", "1a", 0.9725, 0.5509, 0.9833], ["Si", "1a", 0.4914, 0.057, 0.9861], ["Si", "1a", 0.5122, 0.5315, 0.4725], ["O", "1a", 0.0369, 0.7957, 0.3961], ["O", "1a", 0.06, 0.7941, 0.8818], ["O", "1a", 0.1168, 0.48, 0.3279], ["O", "1a", 0.13, 0.9953, 0.1681], ["O", "1a", 0.1518, 0.4655, 0.8297], ["O", "1a", 0.1891, 0.9846, 0.6326], ["O", "1a", 0.2345, 0.5278, 0.0877], ["O", "1a", 0.2478, 0.1097, 0.388], ["O", "1a", 0.2744, 0.0879, 0.9194], ["O", "1a", 0.3, 0.5138, 0.5701], ["O", "1a", 0.4198, 0.6776, 0.3406], ["O", "1a", 0.4312, 0.6714, 0.8288], ["O", "1a", 0.4329, 0.2143, 0.121], ["O", "1a", 0.4512, 0.8421, 0.0863], ["O", "1a", 0.4522, 0.1922, 0.6634], ["O", "1a", 0.4861, 0.7906, 0.5844], ["O", "1a", 0.5375, 0.326, 0.4029], ["O", "1a", 0.5598, 0.2719, 0.898], ["O", "1a", 0.6256, 0.9634, 0.8525], ["O", "1a", 0.6275, 0.9909, 0.3338], ["O", "1a", 0.6497, 0.5068, 0.1398], ["O", "1a", 0.6636, 0.479, 0.6101], ["O", "1a", 0.7225, 0.034, 0.0823], ["O", "1a", 0.7237, 0.6118, 0.3886], ["O", "1a", 0.7485, 0.0155, 0.5985], ["O", "1a", 0.7515, 0.5719, 0.8809], ["O", "1a", 0.9094, 0.2049, 0.3439], ["O", "1a", 0.929, 0.736, 0.1285], ["O", "1a", 0.9363, 0.1663, 0.8379], ["O", "1a", 0.9498, 0.7017, 0.6426], ["O", "1a", 0.9559, 0.2952, 0.0901], ["O", "1a", 0.9846, 0.2883, 0.5984]], "relaxed_in": "r²SCAN", "starting_structure": "a calculated one from the Open Quantum Materials Database"}, "ground_state": {"method": "r²SCAN", "program": "our DFT code", "energy_above_hull_meV_per_atom": 96, "magnetic_order": "none"}, "run_times": {"this_property": ["Our DFT code, r²SCAN single point with density of states (48 atoms, 48 k-points, 384-point k-mesh for the density of states): 20 min on 16 vCPUs (AMD EPYC)."]}}